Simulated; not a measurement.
{"material": "amorphous SiO₂/largely crystalline HfO₂ with an oxide layer of 75% Dy and 25% Rb", "family": "dipole layers between amorphous silica and largely crystalline hafnia", "design": {"dopant": "Rb", "codopant": "Dy", "share": 75}, "added_cations_1e14_per_cm2": {"Dy": 5.44, "Rb": 1.81}, "method": "Learned potentials made this structure. NEP89 quenched the two films, and PET-MAD relaxed them, and then, with every mass set to 25 u, melted the middle of the stack at 5000 K, held it at 3200 K for 4.5 ps, cooled it to 1400 K in 9 ps and then to 100 K, and relaxed it. r²SCAN in our DFT code at 500 eV (PAW, Γ point, dipole correction) then relaxed it for up to 12 steps, towards 0.12 eV/Å. Atoms tagged 0 stayed where the potentials put them, and those tagged 2 moved as one body. The undoped stacks' and crystalline oxides' values were calculated beforehand in our DFT code, with the same PAW files. A threshold shift is the vacuum step of a blank, which is the same stack with a layer of HfO₂, less this stack's. The learned potential is poor for open 4f shells, so it melted Y in place of Dy, and only the DFT relaxation tells the two apart. There Dy is trivalent, with its 4f electrons held in the core, so their levels are left out of the gap.", "check_against_measurements": "This method missed its check: for six elements, differences between mean shifts were 0.32 V off, where 0.25 was allowed and predicting no change gives 0.44. That supports a large change's direction, and not its size. The other quantities are unchecked. Measured with Dy alone, in other stacks: about −0.25 V from a 1 nm cap, of which an unknown share reached the interface (Van Elshocht et al., Journal of Vacuum Science and Technology B 27, 209, 2009). No measured shift was compared for Rb.", "limits": "There is no silicon channel, gate metal or fixed charge, and the layer was put at the interface by hand. The potentials have no explicit long-range electrostatics. PET-MAD's energies favour large dipoles more than r²SCAN's do, so it probably exaggerates differences between layers. The slab's free faces can set its gap. The melt's height is fixed by an assumed volume for each oxide, which the added thickness mostly repeats.", "note": "This is one small glass. Its step scatters from glass to glass by 0.6 to 1.2 V, depending on the layer, so only the mean of many is a prediction. A state's shares are as our DFT code divides it among the atoms, and another division would give other shares.", "caution": "Some of these results are doubtful; see the notes after them.", "zero_of_the_shifts": "The blank only adds HfO₂ to HfO₂, which should shift nothing, yet its vacuum step lies 0.26 ± 0.05 V from that of the stack with no layer, for an unknown cause. So the zero of these shifts is unsure by about that much, and those from the blank were mostly more negative than the measured ones.", "threshold_shift_of_all_cells_V": {"mean": -0.789, "standard_error": 0.092, "cells": 127, "mean_from_the_stack_with_no_layer": -0.521}, "r2SCAN": {"vacuum_step_hafnia_less_silica_eV": -1.628, "slab_gap_eV": 3.458, "highest_filled_state_shares": {"Si": 0.02, "O": 0.95, "Hf": 0.0, "Dy": 0.02, "Rb": 0.0}, "lowest_empty_state_shares": {"Si": 0.0, "O": 0.45, "Hf": 0.55, "Dy": 0.0, "Rb": 0.0}, "threshold_shift_V": 0.088, "largest_force_left_eV_per_angstrom": 0.085, "dopants": {"Dy": {"effective_coordination_number": 5.82, "oxygen_bond_angstrom": 2.283, "share_of_its_oxygens_on_Si": 0.37, "share_of_its_oxygens_on_Hf": 0.77}, "Rb": {"effective_coordination_number": 5.83, "oxygen_bond_angstrom": 2.953, "share_of_its_oxygens_on_Si": 0.82, "share_of_its_oxygens_on_Hf": 0.27}}, "Si_O_Si_bridges": 42, "oxygens_on_one_Si": 12, "O_O_bonds": 0}, "structure_from_the_learned_potentials": {"cell_angstrom": [10.5, 10.5, 30.0], "elements": "Si O Si O O O O Si Si Si O Si Si O O O O O Si O O O Si Si O O Si O O Si Si O Si O O O O O Si O O Si O O O O O Si Si O O O O Si Si O O O O O O Si Si O O O O Si O Si O O O Hf Hf O Hf Hf O Hf Hf O O O O O O O O O Hf Hf Hf O O O O O O O Hf Hf Hf Hf O O O O Hf O O O Hf O O Hf O O O O O Hf O O O O O Hf O O O O Hf O Hf Hf Hf Hf O O O O O Hf Dy O O O O O Dy Dy Dy Dy O O O Rb Rb Dy O O", "tags": "111110010000110110011101010101100001001110000101001011000001110010111011222111211211211111222111121211121212111112122212112122121112111112111221111111111111111111", "positions_angstrom": [[6.292, 7.008, 9.853], [5.413, 4.605, 18.949], [1.532, 4.254, 10.932], [4.298, 1.863, 13.07], [7.281, 0.449, 10.164], [4.228, 0.771, 6.324], [3.615, 0.023, 8.678], [0.043, 6.654, 10.44], [8.544, 1.323, 6.44], [1.654, 8.799, 6.944], [7.317, 7.693, 6.421], [6.32, 3.353, 6.476], [7.982, 7.442, 12.105], [7.261, 3.523, 10.544], [10.498, 6.438, 8.865], [6.854, 6.558, 11.309], [9.249, 7.344, 11.095], [3.289, 8.769, 6.775], [4.272, 9.977, 7.293], [6.345, 8.62, 9.866], [2.974, 7.635, 12.958], [8.11, 7.082, 13.65], [1.027, 1.058, 6.155], [5.978, 3.113, 9.567], [3.034, 5.487, 8.341], [5.105, 2.064, 10.442], [7.544, 6.204, 7.064], [1.37, 7.512, 10.759], [8.376, 9.32, 8.304], [5.327, 1.463, 11.939], [7.484, 3.439, 12.201], [3.107, 3.1, 7.45], [0.102, 6.146, 7.285], [7.594, 2.522, 5.891], [7.888, 10.376, 6.024], [10.392, 1.242, 12.41], [9.104, 5.886, 6.756], [1.35, 9.315, 8.486], [6.62, 0.367, 16.654], [9.794, 10.434, 10.212], [0.206, 5.162, 11.017], [2.081, 4.222, 7.985], [1.308, 1.248, 7.761], [0.946, 4.78, 6.978], [2.177, 1.953, 5.377], [1.519, 3.55, 12.39], [8.712, 1.345, 8.084], [6.617, 9.714, 10.994], [7.343, 9.203, 7.024], [6.665, 4.953, 6.483], [6.807, 1.956, 12.537], [1.139, 9.95, 5.897], [5.356, 10.332, 11.784], [3.897, 5.48, 9.702], [8.544, 0.18, 9.208], [5.803, 9.532, 7.416], [6.145, 2.661, 7.954], [0.892, 7.412, 6.636], [7.179, 6.339, 8.642], [9.016, 3.694, 12.684], [1.536, 3.613, 9.429], [0.458, 0.203, 11.325], [2.012, 0.276, 8.872], [4.918, 3.121, 5.639], [2.961, 5.109, 10.995], [10.025, 1.533, 5.795], [1.719, 0.69, 10.403], [1.52, 7.909, 12.347], [5.09, 4.437, 9.502], [3.613, 2.255, 6.15], [4.681, 6.862, 9.808], [7.6, 9.046, 12.093], [2.071, 9.607, 22.774], [9.077, 7.936, 23.904], [0.338, 5.499, 22.296], [0.562, 5.636, 20.257], [9.035, 2.627, 21.744], [9.074, 2.668, 17.129], [9.087, 4.509, 22.802], [0.764, 6.035, 16.768], [5.446, 7.593, 20.098], [7.328, 6.69, 24.032], [3.566, 1.879, 17.466], [7.439, 1.062, 21.446], [5.575, 1.543, 23.479], [4.836, 4.262, 16.496], [3.963, 8.907, 20.01], [1.834, 7.054, 18.253], [0.497, 4.602, 15.058], [5.648, 1.842, 19.707], [3.818, 0.208, 23.311], [7.319, 0.207, 23.323], [5.575, 7.944, 23.898], [0.25, 8.395, 20.53], [3.788, 1.1, 21.488], [7.368, 3.42, 17.899], [1.924, 4.344, 17.77], [3.83, 9.13, 24.614], [2.527, 6.33, 15.884], [9.078, 1.539, 23.494], [0.328, 0.68, 19.436], [2.165, 2.797, 16.324], [5.381, 2.938, 17.838], [3.838, 5.502, 22.294], [3.86, 3.638, 21.271], [2.077, 1.543, 23.477], [7.314, 6.256, 20.361], [2.066, 7.037, 22.098], [7.246, 5.434, 18.366], [1.802, 9.937, 19.082], [9.124, 10.049, 19.409], [8.005, 0.866, 17.452], [2.19, 2.629, 21.795], [5.588, 4.516, 22.791], [7.448, 5.701, 16.337], [0.317, 0.205, 23.322], [5.568, 7.036, 22.092], [3.827, 6.688, 24.035], [9.021, 2.864, 15.207], [0.323, 9.125, 24.623], [5.787, 7.045, 18.156], [7.27, 0.385, 19.488], [7.317, 9.128, 24.623], [6.957, 9.036, 20.223], [2.087, 4.513, 22.793], [0.328, 6.685, 24.041], [7.327, 3.613, 21.273], [7.343, 5.5, 22.294], [0.354, 3.503, 21.44], [9.392, 2.418, 19.653], [3.756, 6.336, 20.268], [5.576, 9.608, 22.762], [0.149, 2.74, 13.688], [8.603, 7.217, 18.419], [0.539, 3.862, 19.282], [8.872, 8.037, 20.2], [5.573, 2.645, 21.682], [2.074, 7.939, 23.903], [9.765, 4.573, 17.815], [9.864, 7.106, 15.915], [0.257, 0.94, 21.46], [9.08, 7.032, 22.096], [9.071, 9.603, 22.777], [2.064, 7.87, 20.032], [3.827, 5.83, 17.75], [5.785, 10.434, 18.022], [0.971, 9.481, 12.3], [0.585, 6.918, 13.23], [6.93, 9.64, 15.702], [3.082, 3.649, 14.805], [3.695, 0.501, 19.295], [7.889, 7.767, 16.424], [2.258, 5.6, 13.854], [8.757, 5.218, 14.524], [0.412, 1.96, 17.674], [1.138, 1.67, 15.038], [5.963, 1.721, 16.042], [9.556, 9.771, 14.285], [3.79, 9.838, 14.265], [5.231, 3.21, 14.507], [6.688, 4.381, 13.294], [1.861, 2.225, 19.796]]}, "structure_after_r2SCAN": {"cell_angstrom": [10.5, 10.5, 30.0], "elements": "Si O Si O O O O Si Si Si O Si Si O O O O O Si O O O Si Si O O Si O O Si Si O Si O O O O O Si O O Si O O O O O Si Si O O O O Si Si O O O O O O Si Si O O O O Si O Si O O O Hf Hf O Hf Hf O Hf Hf O O O O O O O O O Hf Hf Hf O O O O O O O Hf Hf Hf Hf O O O O Hf O O O Hf O O Hf O O O O O Hf O O O O O Hf O O O O Hf O Hf Hf Hf Hf O O O O O Hf Dy O O O O O Dy Dy Dy Dy O O O Rb Rb Dy O O", "tags": "111110010000110110011101010101100001001110000101001011000001110010111011222111211211211111222111121211121212111112122212112122121112111112111221111111111111111111", "positions_angstrom": [[6.293, 7.018, 9.843], [5.342, 4.511, 18.751], [1.521, 4.229, 10.886], [4.2, 1.808, 12.976], [7.293, 0.465, 10.169], [4.228, 0.771, 6.324], [3.615, 0.023, 8.678], [0.062, 6.674, 10.434], [8.544, 1.323, 6.44], [1.654, 8.799, 6.944], [7.317, 7.693, 6.421], [6.32, 3.353, 6.476], [7.985, 7.475, 12.081], [7.243, 3.485, 10.463], [10.498, 6.438, 8.865], [6.863, 6.578, 11.298], [9.268, 7.359, 11.096], [3.289, 8.769, 6.775], [4.272, 9.977, 7.293], [6.353, 8.626, 9.844], [3.056, 7.578, 12.839], [8.081, 7.096, 13.629], [1.027, 1.058, 6.155], [5.939, 3.098, 9.533], [3.034, 5.487, 8.341], [5.05, 2.038, 10.373], [7.544, 6.204, 7.064], [1.399, 7.526, 10.697], [8.376, 9.32, 8.304], [5.248, 1.428, 11.862], [7.452, 3.413, 12.1], [3.107, 3.1, 7.45], [0.102, 6.146, 7.285], [7.594, 2.522, 5.891], [7.888, 10.376, 6.024], [10.288, 1.153, 12.343], [9.104, 5.886, 6.756], [1.35, 9.315, 8.486], [6.545, 0.284, 16.392], [9.81, 10.366, 10.164], [0.243, 5.193, 11.039], [2.081, 4.222, 7.985], [1.308, 1.248, 7.761], [0.946, 4.78, 6.978], [2.177, 1.953, 5.377], [1.501, 3.442, 12.279], [8.712, 1.345, 8.084], [6.623, 9.72, 10.971], [7.343, 9.203, 7.024], [6.665, 4.953, 6.483], [6.705, 1.975, 12.484], [1.139, 9.95, 5.897], [5.329, 10.304, 11.724], [3.896, 5.488, 9.7], [8.544, 0.18, 9.208], [5.803, 9.532, 7.416], [6.145, 2.661, 7.954], [0.892, 7.412, 6.636], [7.179, 6.339, 8.642], [8.996, 3.638, 12.528], [1.496, 3.608, 9.391], [0.456, 0.17, 11.277], [2.012, 0.276, 8.872], [4.918, 3.121, 5.639], [2.954, 5.082, 10.986], [10.025, 1.533, 5.795], [1.704, 0.731, 10.384], [1.6, 7.919, 12.276], [5.077, 4.437, 9.506], [3.613, 2.255, 6.15], [4.681, 6.865, 9.818], [7.609, 9.071, 12.075], [1.988, 9.515, 22.476], [8.994, 7.843, 23.607], [0.254, 5.407, 21.998], [0.414, 5.549, 19.962], [8.957, 2.533, 21.457], [8.991, 2.572, 16.927], [9.003, 4.417, 22.504], [0.724, 5.936, 16.534], [5.362, 7.515, 19.813], [7.244, 6.598, 23.734], [3.526, 1.804, 17.214], [7.359, 0.972, 21.158], [5.492, 1.451, 23.181], [4.825, 4.226, 16.287], [3.897, 8.839, 19.744], [1.771, 6.977, 18.008], [0.484, 4.525, 14.848], [5.575, 1.743, 19.443], [3.735, 0.116, 23.014], [7.236, 0.115, 23.025], [5.491, 7.852, 23.6], [0.17, 8.334, 20.232], [3.704, 1.01, 21.198], [7.304, 3.362, 17.668], [1.869, 4.252, 17.551], [3.746, 9.038, 24.317], [2.504, 6.25, 15.677], [8.994, 1.447, 23.197], [0.253, 0.563, 19.156], [2.122, 2.716, 16.105], [5.329, 2.877, 17.618], [3.754, 5.41, 21.997], [3.775, 3.546, 20.984], [1.993, 1.451, 23.179], [7.248, 6.174, 20.068], [1.983, 6.944, 21.8], [7.153, 5.385, 18.079], [1.736, 9.843, 18.78], [9.038, 9.958, 19.132], [7.933, 0.764, 17.19], [2.108, 2.532, 21.509], [5.504, 4.424, 22.494], [7.374, 5.604, 16.062], [0.233, 0.113, 23.024], [5.484, 6.943, 21.794], [3.744, 6.596, 23.737], [8.981, 2.803, 15.018], [0.24, 9.033, 24.325], [5.681, 6.95, 17.88], [7.188, 0.271, 19.219], [7.233, 9.036, 24.325], [6.876, 8.938, 19.966], [2.003, 4.421, 22.495], [0.244, 6.592, 23.744], [7.249, 3.519, 20.992], [7.259, 5.408, 21.996], [0.275, 3.412, 21.159], [9.312, 2.32, 19.367], [3.67, 6.258, 19.978], [5.493, 9.516, 22.465], [0.108, 2.672, 13.553], [8.476, 7.172, 18.098], [0.463, 3.76, 19.018], [8.792, 7.942, 19.888], [5.493, 2.558, 21.394], [1.99, 7.847, 23.605], [9.712, 4.476, 17.54], [9.821, 6.985, 15.704], [0.175, 0.852, 21.171], [8.997, 6.94, 21.799], [8.988, 9.511, 22.479], [1.993, 7.822, 19.756], [3.75, 5.74, 17.536], [5.701, 10.336, 17.751], [1.071, 9.491, 12.242], [0.638, 6.976, 13.177], [6.82, 9.574, 15.413], [3.052, 3.605, 14.639], [3.624, 0.426, 19.016], [7.809, 7.677, 16.041], [2.28, 5.542, 13.664], [8.743, 5.137, 14.358], [0.336, 1.853, 17.431], [1.109, 1.562, 14.854], [5.912, 1.659, 15.81], [9.844, 9.662, 14.36], [3.867, 9.758, 14.192], [5.212, 3.189, 14.329], [6.698, 4.399, 13.172], [1.787, 2.112, 19.521]]}, "notes_on_the_results": {"known_limit": "Where our DFT code holds a lanthanide's 4f shell in the core, it uses pslibrary's PAW files with an added f projector. That projector was set by agreement with VASP, so a repeat in VASP isn't wholly independent. "}, "run_times": ["melt and quench of 2 cells with the learned potential PET-MAD, 64 runs (162 atoms): 2,013 to 7,165 s each on 4 vCPUs (AMD EPYC, Intel Xeon).", "r²SCAN relaxation in our DFT code, 127 runs (162 atoms): 134 to 1,082 s each on 16 vCPUs (AMD EPYC, Intel Xeon).", "HSE06 single point in our DFT code, 4 runs (162 atoms): 441 to 840 s each on 16 vCPUs (AMD EPYC, Intel Xeon)."]}